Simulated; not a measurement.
{"property": "core-level binding energies and their shifts (XPS)", "molecule": "Hf(OiPr)4", "molecule_name": "tetraisopropoxohafnium", "structure_from": "One conformer of a single free molecule, which r²SCAN+rVV10 in our DFT code relaxed from the learned potential OrbMol's. Some such vapours are largely dimers, and some of these compounds may never have been made.", "series": ["Core levels of compounds of Hf, as free molecules, changing the ligands", "Core levels of the compounds M(OiPr)4, as free molecules, changing the central atom M"], "definition": "A binding energy is the energy that takes one electron out of that atom's core shell, with the other electrons relaxed and the nuclei held, as in the main line of an X-ray photoelectron spectrum (XPS). It counts from the vacuum level. A shift is this line less the other, so that a positive one is a higher binding energy. Its initial-state part is the change in the depth of the shell's Kohn–Sham level without a hole, and its final-state part is the rest, which is negative where the hole is better screened. Satellites, multiplets and vibrations are left out.", "method": "Plane-wave PAW DFT in VASP 6.6.1, in r²SCAN, HSE06, RPBE and PBEsol, all on that one structure, with a cutoff of 450 eV, real-space projectors, Gaussian smearing of 0.05 eV and a cube 20 Å wide, with the Coulomb kernel cut off. The PAW files are Hf_sv_GW, C, O and H. Each energy is the difference of two self-consistent total energies, with and without the hole (ΔSCF). The hole is spherical and has no spin, and the rest of the core is frozen. The runs have no spin. The electron leaves the molecule. With a hole the bands' fillings are held, with few or no empty bands, so VASP's warnings of too few bands and of their order are expected. The energy is minimised until a step gains under 3 meV, or for at most 40 steps (twice, if those still gain over 30), in PBEsol from the ground state's orbitals, and then in each other functional from the last one's. That aims at the state which grows out of the ground state, though where the hole pulls an empty level down, electrons can drift into it. Charges are Bader's, from critic2, and count the hole's own. They're only a rough guide to a shift, since a hole makes its atom's basin swell, and the border between two atoms of one element moves easily.", "scale": "The calculation gives only differences, so each functional is made to match one measured line of each element, which no shift depends on: Hf 4f7/2 at 14.2 eV from the Fermi level in hafnium (as given by the X-Ray Data Booklet), with HSE06 made to match r²SCAN on HfCl4 gas instead; C 1s at 290.84 eV in CH4 gas (as given by Wang and Chong, 2025); O 1s at 539.9 eV in H2O gas (as given by Ozaki et al., 2016). ", "known_errors": "Our lab check was on free molecules. r²SCAN missed 90 measured shifts between two gases or two atoms of one by 0.14 eV on average, or 7% of their mean size (HSE06 by 0.16 eV, RPBE by 0.21 eV and PBEsol by 0.17 eV), and by 0.8 at most, and had the right sign in 86 of the 86 of 0.2 eV or more. That met our own marks. It didn't cover all of this molecule's elements. A transition metal's own line in a compound is less sure: r²SCAN missed 6 measured shifts of Ti, Cr, Fe and Co between gases by 0.45 eV on average, or 18% (HSE06 by 0.30 eV). The scale of Hf is set in a metallic crystal, and carries over to other materials less well. On such scales r²SCAN's binding energies of gases were off from measurements by -0.1 to +0.1 eV for Sn, -1.2 to -0.3 eV for Ti, -1.1 to -0.3 eV for Cr, +0.3 to +0.4 eV for Fe and +0.2 to +0.9 eV for Co (at most 0.3%), and no other element was tested. A distance between such a line and another element's has that error too, and shifts between like compounds should be surer. On the molecules by which we chose the PAW files, r²SCAN's shifts differed on average from those of all-electron PySCF, whose whole core relaxes, by 0.04 eV for Hf (2%; 3 molecules; 0.25 eV in the final-state part alone), 0.05 eV for C (1%; 10 molecules; 0.03 eV in the final-state part alone) and 0.03 eV for O (2%; 8 molecules; 0.05 eV in the final-state part alone). A line also depends on its structure: bonds 0.02 Å shorter moved one molecule's Hf 4f by 0.22 eV.", "lines": [{"line": "Hf 4f7/2", "atom": "Hf1", "which_is": "Hf bonded to 4 O", "atoms_like_it_with_itself": 1, "bond_lengths_ang": {"O": [1.92, 1.92, 1.92, 1.92]}, "binding_energy_eV": {"r²SCAN": 21.21, "HSE06": 21.23, "RPBE": 20.92, "PBEsol": 20.9}, "shifts": [{"from": "free HfCl4's Hf bonded to 4 Cl", "eV": {"r²SCAN": -3.06, "HSE06": -3.04, "RPBE": -3.0, "PBEsol": -2.99}, "initial-state_part_in_r²SCAN_eV": -3.1, "final-state_part_in_r²SCAN_eV": 0.04}], "in_r²SCAN": {"bader_charge_without_and_with_the_hole_e": [2.56, 2.69]}}, {"line": "C 1s", "atom": "C2", "which_is": "C bonded to 3 H and C", "atoms_like_it_with_itself": 8, "bond_lengths_ang": {"H": [1.09, 1.09, 1.09], "C": [1.52]}, "binding_energy_eV": {"r²SCAN": 290.17, "HSE06": 290.19, "RPBE": 290.12, "PBEsol": 290.19}, "shifts": [{"from": "free CH4's C bonded to 4 H", "eV": {"r²SCAN": -0.68, "HSE06": -0.65, "RPBE": -0.72, "PBEsol": -0.65}, "initial-state_part_in_r²SCAN_eV": 0.12, "final-state_part_in_r²SCAN_eV": -0.8}], "in_r²SCAN": {"bader_charge_without_and_with_the_hole_e": [0.03, -1.09]}}, {"line": "C 1s", "atom": "C3", "which_is": "C bonded to H, O and 2 C", "atoms_like_it_with_itself": 4, "bond_lengths_ang": {"H": [1.1], "O": [1.4], "C": [1.52, 1.52]}, "binding_energy_eV": {"r²SCAN": 291.78, "HSE06": 291.84, "RPBE": 291.66, "PBEsol": 291.82}, "shifts": [{"from": "free CH4's C bonded to 4 H", "eV": {"r²SCAN": 0.94, "HSE06": 1.0, "RPBE": 0.82, "PBEsol": 0.98}, "initial-state_part_in_r²SCAN_eV": 1.95, "final-state_part_in_r²SCAN_eV": -1.01}], "in_r²SCAN": {"bader_charge_without_and_with_the_hole_e": [0.61, -0.51]}}, {"line": "O 1s", "atom": "O4", "which_is": "O bonded to C and Hf", "atoms_like_it_with_itself": 4, "bond_lengths_ang": {"C": [1.4], "Hf": [1.92]}, "binding_energy_eV": {"r²SCAN": 536.4, "HSE06": 536.37, "RPBE": 536.26, "PBEsol": 536.52}, "shifts": [{"from": "free H2O's O bonded to 2 H", "eV": {"r²SCAN": -3.5, "HSE06": -3.53, "RPBE": -3.64, "PBEsol": -3.38}, "initial-state_part_in_r²SCAN_eV": -0.9, "final-state_part_in_r²SCAN_eV": -2.6}], "in_r²SCAN": {"bader_charge_without_and_with_the_hole_e": [-1.26, -0.71]}}], "agreement_of_the_functionals": {"shifts_whose_sign_they_agree_on": 4, "shifts_whose_sign_they_disagree_on": 0, "their_mean_span": "0.14 eV, or 7% of the shifts' mean size"}, "structure": {"about": "In Å. The atoms with lines are numbered.", "atoms": ["Hf1 0.00 0.00 0.00", "C2 -3.24 2.26 -0.92", "C3 -1.80 2.37 -1.41", "O4 -0.99 1.51 -0.66", "C 1.19 -1.12 -3.63", "C 0.90 -2.02 -2.43", "C 2.16 -2.67 -1.89", "O 0.28 -1.27 -1.42", "H 1.63 -1.69 -4.45", "H 1.89 -0.34 -3.34", "H 0.27 -0.65 -3.98", "H 0.20 -2.80 -2.74", "H 2.87 -1.90 -1.58", "H 2.64 -3.29 -2.65", "H 1.93 -3.30 -1.03", "C 2.54 0.64 2.90", "C 2.84 0.87 1.43", "C 3.98 0.00 0.93", "O 1.69 0.62 0.67", "H 1.72 1.27 3.23", "H 3.42 0.86 3.52", "H 2.26 -0.40 3.06", "H 3.11 1.93 1.29", "H 4.16 0.18 -0.13", "H 3.73 -1.05 1.07", "H 4.90 0.21 1.48", "C -1.08 -1.28 3.75", "C -1.86 -1.21 2.45", "C -3.00 -0.22 2.51", "O -0.99 -0.86 1.40", "H -0.67 -0.30 3.99", "H -0.26 -1.99 3.67", "H -1.73 -1.59 4.57", "H -2.26 -2.21 2.23", "H -2.62 0.78 2.73", "H -3.53 -0.18 1.56", "H -3.72 -0.49 3.30", "C -1.68 2.05 -2.89", "H -3.29 2.48 0.15", "H -3.61 1.25 -1.09", "H -3.89 2.97 -1.45", "H -1.45 3.40 -1.24", "H -0.64 2.12 -3.21", "H -2.28 2.73 -3.49", "H -2.03 1.03 -3.07"]}, "run_times": ["the ground state of a molecule in VASP, in PBEsol and then RPBE and then r²SCAN and then HSE06 (45 atoms): 634 s on 16 vCPUs (Intel Xeon).", "a core hole of a molecule in VASP, in PBEsol and then RPBE and then r²SCAN and then HSE06, 4 runs (45 atoms): 508 to 604 s each on 16 vCPUs (AMD EPYC, Intel Xeon)."]}